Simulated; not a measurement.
{"formula": "CsKNi(CN)4", "space_group": "C2/c", "property": "Bader charges", "method": {"name": "r²SCAN, with Bader's analysis of the density", "program": "our DFT code", "known_error": "In our tests on over 100 crystals, our DFT code's and VASP's mean charges of an element differed by 0.01 e in the median, and by about 0.3 e at most, in perchlorates, where our DFT code's match a calculation with all the electrons."}, "notes": ["A Bader charge is not an oxidation state: in a salt it's usually smaller, and in an alloy it also counts how the atoms share the space.", "Our own script averages the atoms' charges, and gives any maximum of the density on a bond between two like atoms of a non-metal or metalloid to those atoms.", "The remaining notes are on the crystal's structure and ground state.", "The gap in r²SCAN is typically 20 to 30% too narrow, by our tests."], "structure": {"cell": {"a": 10.089, "b": 13.838, "c": 7.355, "beta": 123.52}, "sites": [["Cs", "4e", 0, 0.126, 0.25], ["K", "4e", 0, 0.4879, 0.25], ["Ni", "4c", 0.25, 0.25, 0], ["C", "8f", 0.1609, 0.305, 0.7302], ["C", "8f", 0.2299, 0.1318, 0.8731], ["N", "8f", 0.1067, 0.3393, 0.5584], ["N", "8f", 0.2213, 0.0583, 0.7898]], "relaxed_in": "r²SCAN", "starting_structure": "a calculated one from the Open Quantum Materials Database"}, "values": {"mean_charges_e": {"Cs": 0.91, "K": 0.89, "Ni": 0.77, "C": 0.82, "N": -1.46}, "mean_basin_volumes_Å3": {"Cs": 39.4, "K": 20.6, "Ni": 13.7, "C": 11.7, "N": 23.0}}, "ground_state": {"method": "r²SCAN", "program": "our DFT code", "energy_above_hull_meV_per_atom": 63, "magnetic_order": "none"}, "notes_on_the_results": {"notes": ["The remaining notes are on the crystal's structure and ground state.", "The crystal's relaxation began in space group P-1 with 22 atoms in the primitive cell, and ended within 0.03 Å of the higher symmetry of space group C2/c."]}, "run_times": {"this_property": ["Our DFT code, r²SCAN single point with Bader charges (22 atoms, 96 k-points): 20 s on 16 vCPUs (AMD EPYC)."]}}